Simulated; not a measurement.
{"formula": "Cs3Pa2UAs6", "space_group": "C2/m", "property": "relaxed structure and formation energy", "method": {"name": "r²SCAN+rVV10", "program": "dft", "known_error": "On compounds of Pa to Cm in our tests, with or without rVV10, it missed over 50 measured formation enthalpies by 0.07 to 0.08 eV per atom and 147 volumes by 2.2% on average. Its competing phases and elements may have used any of our builds. Put on one zero, their energies agreed within 0.13 meV per atom in nine of ten, but about one magnetic run in fifty ended in another state."}, "notes": ["A learned potential took the relaxation's first steps, and DFT finished it. No distortion of lower symmetry was looked for, except any that an order of spins or orbitals brings, so the crystal may be unstable against one.", "The values with spin–orbit coupling rest on a further run, with no atom moved and the spins started along c. All the others leave it out. With Pa to Cm we haven't tested the coupling's effect on the formation energy against measurement, and it can differ much between functionals and between programs.", "The hull is built from a list of measured and predicted phases of these elements, in the same method. Most of those were relaxed by a learned potential and then loosely by DFT, which in a few left the potential's cell as it was.", "In our tests the cohesive energies of Th to Cm missed by up to 1 eV per atom.", "A label such as Cs1 counts that element's sites, in the structure's order.", "Our list of phases has no other structure of this formula, so none was compared.", "Few compounds of Pa have been made, so a missing competing phase is likelier than usual.", "A partly filled 5f shell has several states in r²SCAN, and a calculation can end in one that is up to 0.1 eV per atom above the lowest, with another gap and another ranking of the magnetic orders.", "The moments on uranium are the spins alone, without the orbital moment, which opposes the spin and is usually as large or larger. The real moments on uranium, and their order, may be quite different, or they may vanish.", "Protactinium and uranium have no stable isotopes, so this crystal is radioactive.", "Its gap is called direct or indirect in the zone of the magnetic cell, which is twice as large as the crystal's primitive cell and folds its bands.", "r²SCAN+rVV10 can choose the wrong magnetic order, or give one to a crystal that really has none."], "caution": "Some of these results are doubtful; see the notes after them.", "structure": {"cell": {"a": 7.391, "b": 12.802, "c": 8.658, "beta": 106.53}, "sites": [["Cs", "2a", 0, 0, 0], ["Cs", "4g", 0, 0.333, 0], ["Pa", "4h", 0, 0.1667, 0.5], ["U", "2d", 0, 0.5, 0.5], ["As", "4i", 0.2254, 0, 0.6717], ["As", "8j", 0.2231, 0.3341, 0.6716]], "relaxed_in": "r²SCAN+rVV10", "before_relaxation": {"source": "a calculated one from the Alexandria database", "space_group": "C2/m", "cell": {"a": 7.474, "b": 12.945, "c": 8.708, "beta": 106.63}, "sites": [["Cs", "2a", 0, 0, 0], ["Cs", "4g", 0, 0.3328, 0], ["Pa", "4h", 0, 0.1666, 0.5], ["U", "2d", 0, 0.5, 0.5], ["As", "4i", 0.2248, 0, 0.6687], ["As", "8j", 0.2219, 0.3343, 0.6685]]}}, "values": {"formation_energy_eV_per_atom": -0.929, "energy_above_hull_meV_per_atom": 23, "cohesive_energy_eV_per_atom": 4.3, "band_gap_eV": 0.84, "gap_is_direct": true, "least_direct_gap_eV": 0.84, "density_g_per_cm3": 6.55, "volume_Å3_per_atom": 32.72, "magnetic_order": "antiferromagnetic", "kind_of_order_is_decided_in_this_method": false, "net_moment_μB_per_formula_unit": 0.0, "formation_energy_with_spin_orbit_eV_per_atom": -0.95, "band_gap_with_spin_orbit_eV": 0.76, "dimensions_of_bonding": 3, "is_polar": false, "nearest_neighbours_Å": {"U–As": 2.84, "Pa–As": 2.85, "Cs–As": 3.67}, "neighbours": {"Cs1": "6 As (4 at 3.67 and 2 at 3.68 Å)", "Cs2": "6 As (4 at 3.67 and 2 at 3.68 Å)", "Pa": "6 As at 2.85 Å [PaAs₆ octahedron, angles 82 to 97°]", "U": "6 As at 2.84 Å [UAs₆ octahedron, angles 83 to 97°]", "As1": "1 U at 2.84 Å, 2 Pa at 2.85 Å and 3 Cs (2 at 3.67 and 1 at 3.68 Å)", "As2": "1 U at 2.84 Å, 2 Pa at 2.85 Å and 3 Cs (2 at 3.67 and 1 at 3.68 Å)"}, "lowest_mixture_of_other_formulas": [{"formula": "CsPaAs2", "space_group": "R-3m", "share_of_atoms": 0.667, "formation_energy_eV_per_atom": -0.987, "structure_is_from": "Alexandria"}, {"formula": "CsAs", "space_group": "P2_12_12_1", "share_of_atoms": 0.167, "formation_energy_eV_per_atom": -0.621, "structure_is_by_analogy": true}, {"formula": "UAs", "space_group": "R-3m", "share_of_atoms": 0.167, "formation_energy_eV_per_atom": -1.139, "structure_is_from": "the Materials Project"}], "energy_above_that_mixture_meV_per_atom": 23}, "notes_on_the_results": {"notes": ["Through its 6 As, Pa shares edges with 3 Pa and 3 U. Through its 6 As, U shares edges with 6 Pa. That count leaves out Cs.", "The formation energy is relative to bcc Cs, tetragonal Pa, α-U and grey As.", "The CsAs in the mixture lies 23 meV per atom below a measured form, which is in space group P-62m (COD 7222736).", "The magnetic order is undecided, since the lowest states are too close to rank with confidence.", "The gap depends on the order: in r²SCAN+rVV10 and on the same k-points, another state, with a net moment of 1.0 μB per formula unit, has a gap that is 0.06 eV narrower.", "Spin–orbit coupling changes the gap by at most a third, and on average narrows the direct gaps by under a third of the least one, so the bands are taken not to be inverted by it. Its band edges weren't searched for again with spin–orbit coupling, so its gap with that may be too wide.", "At its size, the gap in r²SCAN+rVV10 is typically 20 to 40% too narrow, by our tests, and can be under half the real one."]}, "run_times": {"relaxation_and_ground_state": ["The learned potential PET-OMat, first guess at the structure, which DFT may not use (12 atoms): 10 s on 4 vCPUs (AMD EPYC).", "r²SCAN+rVV10 single point, 5 runs (12 atoms): from 18 s (32 k-points, light settings) to 43 s (3×3×3 k-mesh, spin-polarised) on 4 vCPUs (Intel Xeon), summing to 3.0 min.", "r²SCAN+rVV10 single point, 10 runs (spin-polarised): from 12 s (12 atoms, 42 k-points, light settings) to 71 s (24 atoms, 50 k-points) on 16 vCPUs, summing to 5.5 min.", "r²SCAN+rVV10 relaxation (12 atoms, 48 k-points, spin-polarised, 5 steps): 2.0 min on 16 vCPUs (Intel Xeon).", "r²SCAN+rVV10 single point with band energies, 3 runs (24 atoms, spin-polarised): from 27 s (16 k-points, bands at 10 k-points) to 2.4 min (50 k-points, bands at 77 k-points) on 16 vCPUs, summing to 4.3 min.", "r²SCAN+rVV10+SOC single point with band energies (24 atoms, 16 k-points, bands at 10 k-points): 2.1 min on 16 vCPUs (Intel Xeon).", "Together these used 3.9 vCPU-hours."]}}